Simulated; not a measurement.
{"series": "On chlorinated monoclinic HfO₂(-111), with 9.2 Cl per nm², one Hf atom takes one OCH₃ after another", "what_changes": "their number", "about": "These values are gathered from the members' own records, and the series may have further members that aren't given here. A pair of members is compared in the methods that have both. The methods disagree on it if two put it in opposite orders, each by more than any stated margin, and it's otherwise too close to tell if one is within that margin. Signs are counted likewise. A percentage is null where the mean size is within the margin. Agreement between methods doesn't show that they're right.", "quantities": [{"quantity": "the energy to take up the last ligand from its acid, in eV", "methods_and_checks": ["A model of a step in thermal atomic layer etching. Materials and reagents are varied systematically, so this pair needn't be a known or workable etch. Each value is the energy of its equation's right side less the left, so a large positive one is a very unfavourable step. What isn't in square brackets is a gas. Each gas is the one written molecule, though some would condense or form dimers, as those of Al and Ga do strongly. Plane-wave PAW DFT, with no zero-point terms. Learned potentials proposed the structures, r²SCAN+rVV10 converged them, and any other method is a single point on those. RPBE has no dispersion term, so can put a state that dispersion binds, as it does a large adsorbed molecule, far too high. This sort missed our check against the temperatures at which chlorosilanes and TiCl₄ begin to etch fluoride powders, which tests only an order. Over 17 cases, the energy of an atom's whole removal from one flat face in r²SCAN+rVV10 put 28 of 38 like pairs (74%) in the measured order, where the mark was 75% and chance gives 50%. Those cases rest on seven slabs, and no other ligand or sort of surface was tested. With two or more ligands on the atom, one search alone can miss a far lower form. "], "members": [{"member": "1", "note": "[surface] + CH₃OH → [Hf with 1 OCH₃] + HCl. It starts from a rebuilt surface, 0.76 eV below the prepared one in r²SCAN+rVV10, in which the Hf atom has already come out onto the surface, 3.2 Å from its site, and has 5 Cl and 1 O as neighbours. Some O and Cl have also changed sites. Its own record lists a doubt.", "r²SCAN+rVV10": -0.24, "HSE06-D3(BJ)": -0.16, "rev-vdW-DF2": -0.24, "RPBE": -0.12, "ωB97M-V": -0.26}, {"member": "2", "note": "[Hf with 1 OCH₃] + CH₃OH → [Hf with 2 OCH₃] + HCl. It starts from a rebuilt surface, 0.76 eV below the prepared one in r²SCAN+rVV10, in which the Hf atom has already come out onto the surface, 3.2 Å from its site, and has 5 Cl and 1 O as neighbours. Some O and Cl have also changed sites. With 2 OCH₃, 1 of the surface's own O has changed site. That state's energy includes this, on which the methods can differ much. With 2 OCH₃, the Hf atom has moved 4.6 Å from its place in the rebuilt surface. Its own record lists a doubt.", "r²SCAN+rVV10": -0.17, "HSE06-D3(BJ)": 0.01, "rev-vdW-DF2": -0.12, "RPBE": 0.29, "ωB97M-V": -0.12}, {"member": "3", "note": "[Hf with 2 OCH₃] + CH₃OH → [Hf with 3 OCH₃] + HCl. It starts from a rebuilt surface, 0.76 eV below the prepared one in r²SCAN+rVV10, in which the Hf atom has already come out onto the surface, 3.2 Å from its site, and has 5 Cl and 1 O as neighbours. Some O and Cl have also changed sites. With 2 OCH₃, 1 of the surface's own O has changed site. That state's energy includes this, on which the methods can differ much. With 2 OCH₃, the Hf atom has moved 4.6 Å from its place in the rebuilt surface. With 3 OCH₃, 1 of the surface's own O has changed site. That state's energy includes this, on which the methods can differ much. With 3 OCH₃, the Hf atom has moved 4.2 Å from its place in the rebuilt surface. Its own record lists a doubt.", "r²SCAN+rVV10": -0.03, "HSE06-D3(BJ)": 0.07, "rev-vdW-DF2": 0.0, "RPBE": 0.31, "ωB97M-V": -0.04}, {"member": "4", "note": "[Hf with 3 OCH₃] + CH₃OH → [Hf with 4 OCH₃] + HCl. It starts from a rebuilt surface, 0.76 eV below the prepared one in r²SCAN+rVV10, in which the Hf atom has already come out onto the surface, 3.2 Å from its site, and has 5 Cl and 1 O as neighbours. Some O and Cl have also changed sites. With 3 OCH₃, 1 of the surface's own O has changed site. That state's energy includes this, on which the methods can differ much. With 3 OCH₃, the Hf atom has moved 4.2 Å from its place in the rebuilt surface. With 4 OCH₃, 1 of the surface's own O has changed site. That state's energy includes this, on which the methods can differ much. With 4 OCH₃, the Hf atom has moved 4.1 Å from its place in the rebuilt surface. By a learned potential, the surface with 4 OCH₃ on its Hf atom and 4 Cl fewer is metastable by about 0.3 eV. Its own record lists a doubt.", "r²SCAN+rVV10": 0.0, "HSE06-D3(BJ)": 0.1, "rev-vdW-DF2": -0.03, "RPBE": 0.1, "ωB97M-V": 0.02}], "agreement": {"margin": 0.03, "all methods but RPBE": {"on_each_member's_sign": {"agree": 1, "disagree": 1, "too_close_to_tell": 2}, "on_each_pair's_order": {"agree": 5, "disagree": 0, "too_close_to_tell": 1}}, "all methods": {"on_each_member's_sign": {"agree": 1, "disagree": 2, "too_close_to_tell": 1}, "on_each_pair's_order": {"agree": 3, "disagree": 2, "too_close_to_tell": 1}}, "HSE06-D3(BJ) against r²SCAN+rVV10": {"on_each_member's_sign": {"agree": 1, "disagree": 0, "too_close_to_tell": 3}, "on_each_pair's_order": {"agree": 5, "disagree": 0, "too_close_to_tell": 1}, "mean_difference": 0.115, "mean_absolute_difference_as_percent_of_the_mean_size": 104.5, "mean_absolute_difference_in_changes_between_members_as_percent_of_their_mean_size": 34.9}, "rev-vdW-DF2 against r²SCAN+rVV10": {"on_each_member's_sign": {"agree": 2, "disagree": 0, "too_close_to_tell": 2}, "on_each_pair's_order": {"agree": 5, "disagree": 0, "too_close_to_tell": 1}, "mean_difference": 0.0125, "mean_absolute_difference_as_percent_of_the_mean_size": 25.0, "mean_absolute_difference_in_changes_between_members_as_percent_of_their_mean_size": 31.4}, "ωB97M-V against r²SCAN+rVV10": {"on_each_member's_sign": {"agree": 2, "disagree": 0, "too_close_to_tell": 2}, "on_each_pair's_order": {"agree": 5, "disagree": 0, "too_close_to_tell": 1}, "mean_difference": 0.01, "mean_absolute_difference_as_percent_of_the_mean_size": 22.7, "mean_absolute_difference_in_changes_between_members_as_percent_of_their_mean_size": 27.9}, "RPBE against r²SCAN+rVV10": {"on_each_member's_sign": {"agree": 1, "disagree": 1, "too_close_to_tell": 2}, "on_each_pair's_order": {"agree": 3, "disagree": 1, "too_close_to_tell": 2}, "mean_difference": 0.255, "mean_absolute_difference_as_percent_of_the_mean_size": 231.8, "mean_absolute_difference_in_changes_between_members_as_percent_of_their_mean_size": 151.2}}}, {"quantity": "the energy for the atom to leave with its ligands, in eV", "methods_and_checks": ["A model of a step in thermal atomic layer etching. Materials and reagents are varied systematically, so this pair needn't be a known or workable etch. Each value is the energy of its equation's right side less the left, so a large positive one is a very unfavourable step. What isn't in square brackets is a gas. Each gas is the one written molecule, though some would condense or form dimers, as those of Al and Ga do strongly. Plane-wave PAW DFT, with no zero-point terms. Learned potentials proposed the structures, r²SCAN+rVV10 converged them, and any other method is a single point on those. RPBE has no dispersion term, so can put a state that dispersion binds, as it does a large adsorbed molecule, far too high. This sort missed our check against the temperatures at which chlorosilanes and TiCl₄ begin to etch fluoride powders, which tests only an order. Over 17 cases, the energy of an atom's whole removal from one flat face in r²SCAN+rVV10 put 28 of 38 like pairs (74%) in the measured order, where the mark was 75% and chance gives 50%. Those cases rest on seven slabs, and no other ligand or sort of surface was tested. With two or more ligands on the atom, one search alone can miss a far lower form. "], "members": [{"member": "1", "note": "[Hf with 1 OCH₃] → [vacancy] + HfCl₃(OCH₃). It starts from a rebuilt surface, 0.76 eV below the prepared one in r²SCAN+rVV10, in which the Hf atom has already come out onto the surface, 3.2 Å from its site, and has 5 Cl and 1 O as neighbours. Some O and Cl have also changed sites. Around the vacancy, 1 of the surface's own O has changed site. That state's energy includes this, on which the methods can differ much. Its own record lists a doubt.", "r²SCAN+rVV10": 2.56, "HSE06-D3(BJ)": 2.76, "rev-vdW-DF2": 2.1, "ωB97M-V": 2.79}, {"member": "2", "note": "[Hf with 2 OCH₃] → [vacancy] + HfCl₂(OCH₃)₂. It starts from a rebuilt surface, 0.76 eV below the prepared one in r²SCAN+rVV10, in which the Hf atom has already come out onto the surface, 3.2 Å from its site, and has 5 Cl and 1 O as neighbours. Some O and Cl have also changed sites. With 2 OCH₃, 1 of the surface's own O has changed site. That state's energy includes this, on which the methods can differ much. With 2 OCH₃, the Hf atom has moved 4.6 Å from its place in the rebuilt surface. Around the vacancy, 1 of the surface's own O has changed site. That state's energy includes this, on which the methods can differ much. Its own record lists a doubt.", "r²SCAN+rVV10": 2.93, "HSE06-D3(BJ)": 2.98, "rev-vdW-DF2": 2.39, "ωB97M-V": 3.08}, {"member": "3", "note": "[Hf with 3 OCH₃] → [vacancy] + HfCl(OCH₃)₃. It starts from a rebuilt surface, 0.76 eV below the prepared one in r²SCAN+rVV10, in which the Hf atom has already come out onto the surface, 3.2 Å from its site, and has 5 Cl and 1 O as neighbours. Some O and Cl have also changed sites. With 3 OCH₃, 1 of the surface's own O has changed site. That state's energy includes this, on which the methods can differ much. With 3 OCH₃, the Hf atom has moved 4.2 Å from its place in the rebuilt surface. Around the vacancy, 1 of the surface's own O has changed site. That state's energy includes this, on which the methods can differ much. Its own record lists a doubt.", "r²SCAN+rVV10": 3.33, "HSE06-D3(BJ)": 3.29, "rev-vdW-DF2": 2.7, "ωB97M-V": 3.46}, {"member": "4", "note": "[Hf with 4 OCH₃] → [vacancy] + Hf(OCH₃)₄. It starts from a rebuilt surface, 0.76 eV below the prepared one in r²SCAN+rVV10, in which the Hf atom has already come out onto the surface, 3.2 Å from its site, and has 5 Cl and 1 O as neighbours. Some O and Cl have also changed sites. With 4 OCH₃, 1 of the surface's own O has changed site. That state's energy includes this, on which the methods can differ much. With 4 OCH₃, the Hf atom has moved 4.1 Å from its place in the rebuilt surface. Around the vacancy, 1 of the surface's own O has changed site. That state's energy includes this, on which the methods can differ much. By a learned potential, the surface with 4 OCH₃ on its Hf atom and 4 Cl fewer is metastable by about 0.3 eV. Its own record lists a doubt.", "r²SCAN+rVV10": 3.84, "HSE06-D3(BJ)": 3.72, "rev-vdW-DF2": 3.19, "ωB97M-V": 3.93}]}, {"quantity": "the energy of the whole removal from this site, in eV", "methods_and_checks": ["A model of a step in thermal atomic layer etching. Materials and reagents are varied systematically, so this pair needn't be a known or workable etch. Each value is the energy of its equation's right side less the left, so a large positive one is a very unfavourable step. What isn't in square brackets is a gas. Each gas is the one written molecule, though some would condense or form dimers, as those of Al and Ga do strongly. Plane-wave PAW DFT, with no zero-point terms. Learned potentials proposed the structures, r²SCAN+rVV10 converged them, and any other method is a single point on those. RPBE has no dispersion term, so can put a state that dispersion binds, as it does a large adsorbed molecule, far too high. This sort missed our check against the temperatures at which chlorosilanes and TiCl₄ begin to etch fluoride powders, which tests only an order. Over 17 cases, the energy of an atom's whole removal from one flat face in r²SCAN+rVV10 put 28 of 38 like pairs (74%) in the measured order, where the mark was 75% and chance gives 50%. Those cases rest on seven slabs, and no other ligand or sort of surface was tested. With two or more ligands on the atom, one search alone can miss a far lower form. "], "members": [{"member": "1", "note": "[surface] + CH₃OH → [vacancy] + HfCl₃(OCH₃) + HCl. It starts from a rebuilt surface, 0.76 eV below the prepared one in r²SCAN+rVV10, in which the Hf atom has already come out onto the surface, 3.2 Å from its site, and has 5 Cl and 1 O as neighbours. Some O and Cl have also changed sites. Around the vacancy, 1 of the surface's own O has changed site. That state's energy includes this, on which the methods can differ much. Its own record lists a doubt.", "r²SCAN+rVV10": 2.32, "HSE06-D3(BJ)": 2.6, "rev-vdW-DF2": 1.86, "RPBE": 0.09, "ωB97M-V": 2.53}, {"member": "2", "note": "[surface] + 2 CH₃OH → [vacancy] + HfCl₂(OCH₃)₂ + 2 HCl. It starts from a rebuilt surface, 0.76 eV below the prepared one in r²SCAN+rVV10, in which the Hf atom has already come out onto the surface, 3.2 Å from its site, and has 5 Cl and 1 O as neighbours. Some O and Cl have also changed sites. Around the vacancy, 1 of the surface's own O has changed site. That state's energy includes this, on which the methods can differ much. Its own record lists a doubt.", "r²SCAN+rVV10": 2.52, "HSE06-D3(BJ)": 2.83, "rev-vdW-DF2": 2.02, "ωB97M-V": 2.71}, {"member": "3", "note": "[surface] + 3 CH₃OH → [vacancy] + HfCl(OCH₃)₃ + 3 HCl. It starts from a rebuilt surface, 0.76 eV below the prepared one in r²SCAN+rVV10, in which the Hf atom has already come out onto the surface, 3.2 Å from its site, and has 5 Cl and 1 O as neighbours. Some O and Cl have also changed sites. Around the vacancy, 1 of the surface's own O has changed site. That state's energy includes this, on which the methods can differ much. Its own record lists a doubt.", "r²SCAN+rVV10": 2.89, "HSE06-D3(BJ)": 3.21, "rev-vdW-DF2": 2.33, "RPBE": 0.7, "ωB97M-V": 3.05}, {"member": "4", "note": "[surface] + 4 CH₃OH → [vacancy] + Hf(OCH₃)₄ + 4 HCl. It starts from a rebuilt surface, 0.76 eV below the prepared one in r²SCAN+rVV10, in which the Hf atom has already come out onto the surface, 3.2 Å from its site, and has 5 Cl and 1 O as neighbours. Some O and Cl have also changed sites. Around the vacancy, 1 of the surface's own O has changed site. That state's energy includes this, on which the methods can differ much. Its own record lists a doubt.", "r²SCAN+rVV10": 3.39, "HSE06-D3(BJ)": 3.73, "rev-vdW-DF2": 2.79, "RPBE": 1.22, "ωB97M-V": 3.54}]}]}